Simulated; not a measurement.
{"formula": "CsPbI2Br", "space_group": "Pnma", "property": "relaxed structure and ground state", "method": {"name": "optB88-vdW", "program": "VASP 6.6.1", "in_general": "The crystal is relaxed with density functional theory in VASP, a plane-wave PAW code, using optB88-vdW, a nonlocal van der Waals functional, with spin. DFT starts from a learned potential's guess (PET-MAD or PET-OMat) where that lies near the starting structure, and from the starting structure too where the guess goes far. A few collinear magnetic orders are tried wherever a moment survives, and the relaxation keeps the starting symmetry unless such an order lowers it. All this is at 0 K, for perfectly ordered crystals, without zero-point energy, spin–orbit coupling or a Hubbard U. VASP gives the energies, forces and stresses, and our own optimiser moves the atoms and the cell, with the stress corrected for the finite cutoff.", "caveats": ["Spin–orbit coupling, which is left out, may narrow this gap. In our tests on 186 insulators with lead, pooled over methods from PBE and r²SCAN to hybrids and G₀W₀, it took 0.3 eV off the gap in the median, and up to 1.4.", "The real perovskite has I and Br mixed. This is an ordered model of it."]}, "structure": {"cell": {"a": 9.08, "b": 11.685, "c": 8.483}, "sites": [["Cs", "4c", 0.0883, 0.25, 0.4992], ["Pb", "4a", 0, 0, 0], ["I", "8d", 0.198, 0.5507, 0.6903], ["Br", "4c", 0.4796, 0.25, 0.5927]], "relaxed_in": "optB88-vdW", "starting_structure": "a guess, made by putting Br on a third of the I sites of the black orthorhombic CsPbI3 from the Crystallography Open Database", "before_relaxation": {"space_group": "Pnma", "cell": {"a": 8.708, "b": 12.264, "c": 8.427}, "sites": [["Cs", "4c", 0.0616, 0.25, 0.4799], ["Pb", "4a", 0, 0, 0], ["I", "8d", 0.1987, 0.5327, 0.6955], ["Br", "4c", 0.497, 0.25, 0.5646]]}}, "values": {"volume_Å3_per_atom": 45.0, "density_g_per_cm3": 4.97, "formation_energy_eV_per_atom": -1.168, "band_gap_eV": 1.93, "least_direct_gap_eV": 1.93, "magnetic_order": "none"}, "notes_on_the_results": {"notes": ["Relaxed CsPbI₂Br: space group Pnma, 20 atoms in the primitive cell, 45.00 Å³ per atom, 4.97 g/cm³", "Neighbours: Cs has 2 Br at 3.60 and 3.64 Å and 6 I (2 at 3.84, 2 at 4.00 and 2 at 4.01 Å). Pb has 2 Br at 3.03 Å and 4 I at 3.24 Å [PbBr₂I₄ octahedron]. I has 2 Pb at 3.24 Å (147° apart) and 3 Cs (1 at 3.84, 1 at 4.00 and 1 at 4.01 Å). Br has 2 Pb at 3.03 Å (149° apart) and 2 Cs at 3.60 and 3.64 Å.", "DFT ends in this structure both from the starting structure and from a learned potential's guess.", "Formation energy: −1.168 eV per atom, from bcc Cs (space group Im-3m), fcc Pb (space group Fm-3m), solid I₂ (space group Cmce) and solid Br₂ (space group Cmce).", "Magnetism: no moments survive from a start with parallel spins.", "Band gap (optB88-vdW): 1.93 eV, direct, at Γ. Spin–orbit coupling, which is left out, may narrow this gap. In our tests on 186 insulators with lead, pooled over methods from PBE and r²SCAN to hybrids and G₀W₀, it took 0.3 eV off the gap in the median, and up to 1.4."]}, "run_times": {"this_calculation": ["The learned potential PET-MAD, first guess at the structure, which DFT may not use (20 atoms): 11 s on 4 vCPUs (AMD EPYC).", "VASP, optB88-vdW single point, 2 runs (20 atoms, 8 k-points, spin-polarised, light settings): 1.7 to 3.3 min each on 32 vCPUs.", "The learned potential PET-OMat, finite-difference Hessian to precondition DFT's relaxation, 3 runs (20 atoms): 9 to 10 s each on 4 vCPUs (AMD EPYC), summing to 29 s.", "VASP, optB88-vdW relaxation, 3 runs (20 atoms): from 5.3 min (24 k-points, 3 steps) to 16 min (8 k-points, 6 steps) on 32 vCPUs (AMD EPYC), summing to 33 min.", "VASP, optB88-vdW single point with band energies (20 atoms, 18 k-points, bands at 51 k-points): 6.3 min on 32 vCPUs (AMD EPYC).", "Together these used 24 vCPU-hours."]}}